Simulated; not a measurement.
{"formula": "Ba4SrCa3", "space_group": "Pmn2_1", "property": "relaxed structure and formation energy", "method": {"name": "r²SCAN", "program": "dft", "known_error": "On alloys and other crystals with few anions or none in our tests, it missed measured formation enthalpies by 0.05 eV per atom and volumes by 1.5% on average. Its competing phases and elements may have used any of our builds. Put on one zero, their energies agreed within 0.13 meV per atom in nine of ten, but about one magnetic run in fifty ended in another state."}, "notes": ["The hull is built from a list of measured and predicted phases of these elements, in the same method. Most of those were relaxed by a learned potential and then loosely by DFT, which in a few left the potential's cell as it was.", "The states at the Fermi level are averaged over about 0.1 eV.", "A label such as Ba1 counts that element's sites, in the structure's order.", "The formation energy is relative to bcc Ba, fcc Sr (ferromagnetic in r²SCAN, unlike the real metal; the moments lower that metal by about 8 meV per Sr atom) and fcc Ca."], "caution": "Some of these results are doubtful; see the notes after them.", "structure": {"cell": {"a": 13.807, "b": 8.681, "c": 7.435}, "sites": [["Ba", "2a", 0, 0.1166, 0], ["Ba", "2a", 0, 0.6356, 0.0158], ["Ba", "4b", 0.2448, 0.6354, 0.6622], ["Sr", "2a", 0, 0.3675, 0.5113], ["Ca", "2a", 0, 0.8842, 0.4948], ["Ca", "4b", 0.2452, 0.1171, 0.6667]], "relaxed_in": "r²SCAN", "before_relaxation": {"source": "a calculated one from the Alexandria database", "space_group": "Pmn2_1", "cell": {"a": 13.868, "b": 8.6, "c": 7.211}, "sites": [["Ba", "2a", 0, 0.116, 0], ["Ba", "2a", 0, 0.6341, 0.012], ["Ba", "4b", 0.2452, 0.6373, 0.6418], ["Sr", "2a", 0, 0.3685, 0.5113], ["Ca", "2a", 0, 0.8822, 0.496], ["Ca", "4b", 0.2457, 0.1176, 0.6499]]}}, "values": {"formation_energy_eV_per_atom": -0.018, "energy_above_hull_meV_per_atom": 0, "cohesive_energy_eV_per_atom": 2.04, "band_gap_eV": 0.0, "states_at_fermi_level_per_eV_per_atom": 0.4, "unenhanced_sommerfeld_coefficient_mJ_per_K2_per_mol_of_atoms": 0.94, "density_g_per_cm3": 2.82, "volume_Å3_per_atom": 55.69, "magnetic_order": "ferrimagnetic", "kind_of_order_is_decided_in_this_method": false, "net_moment_μB_per_formula_unit": 0.07, "dimensions_of_bonding": 3, "is_polar": true, "nearest_neighbours_Å": {"Ca–Ca": 4.15, "Ba–Ca": 4.16, "Ba–Ba": 4.18, "Sr–Ca": 4.19}, "neighbours": {"Ba1": "4 Ba (1 at 4.18, 2 at 4.30 and 1 at 4.51 Å), 6 Ca (3 at 4.20, 2 at 4.25 and 1 at 4.26 Å) and 2 Sr at 4.24 and 4.38 Å [anticuboctahedron]", "Ba2": "4 Ca (1 at 4.16, 2 at 4.27 and 1 at 4.43 Å), 6 Ba at 4.18 to 4.51 Å and 2 Sr at 4.36 and 4.41 Å [anticuboctahedron]", "Ba3": "5 Ca at 4.18 to 4.50 Å, 2 Sr at 4.25 and 4.38 Å and 5 Ba at 4.28 to 4.40 Å [anticuboctahedron]", "Sr": "4 Ca (2 at 4.19, 1 at 4.20 and 1 at 4.49 Å) and 8 Ba at 4.24 to 4.41 Å [anticuboctahedron]", "Ca1": "4 Ca (2 at 4.15 and 2 at 4.28 Å), 6 Ba at 4.16 to 4.43 Å and 2 Sr at 4.20 and 4.49 Å [anticuboctahedron]", "Ca2": "4 Ca (1 at 4.15, 2 at 4.24 and 1 at 4.28 Å), 7 Ba at 4.18 to 4.50 Å and 1 Sr at 4.19 Å [anticuboctahedron]"}, "lowest_mixture_of_other_formulas": [{"formula": "Ba13Sr2", "space_group": "P-1", "share_of_atoms": 0.577, "formation_energy_eV_per_atom": -0.022, "structure_is_from": "Alexandria"}, {"formula": "Ca", "share_of_atoms": 0.375}, {"formula": "Sr", "share_of_atoms": 0.048}], "energy_above_that_mixture_meV_per_atom": -5}, "notes_on_the_results": {"notes": ["DFT reaches this structure both by itself and after a learned potential has taken the relaxation's first steps. No distortion of lower symmetry was looked for, except any that an order of spins or orbitals brings, so the crystal may be unstable against one.", "Another structure of this formula, one from Alexandria in space group Pmmn, lies 55 meV per atom above the crystal.", "The magnetic order is undecided, since a rougher run with opposed spins, which are slight within the atomic spheres, ended near or below parallel spins and wasn't followed up. DFT often gives a metal weak moments that the real one lacks, so this one's may not be real."]}, "run_times": {"relaxation_and_ground_state": ["The learned potential PET-MAD, first guess at the structure, which DFT may not use (16 atoms): 14 s on 4 vCPUs (AMD EPYC).", "r²SCAN single point, 4 runs (16 atoms): from 21 s (36 k-points, light settings) to 2.6 min (12 k-points, spin-polarised) on 4 vCPUs (AMD EPYC), summing to 5.2 min.", "r²SCAN single point, 28 runs (spin-polarised, light settings): from 37 s (16 atoms, 36 k-points) to 3.5 min (32 atoms, 3×3×3 k-mesh) on 16 vCPUs (AMD EPYC), summing to 43 min.", "r²SCAN relaxation, 14 runs: from 17 s (16 atoms, 48 k-points, 2 steps) to 9.2 min (32 atoms, 45 k-points, spin-polarised, 7 steps) on 16 vCPUs, summing to 30 min.", "r²SCAN single point with band energies (16 atoms, 108 k-points, bands at 86 k-points, spin-polarised): 3.1 min on 16 vCPUs (AMD EPYC).", "Together these used 21 vCPU-hours."]}}